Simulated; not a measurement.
{"material": "ErPt₂ on Si(110)", "family": "metallic compounds on silicon and germanium", "design": {"semiconductor": "Si", "face": "(110)", "contact": "ErPt2"}, "name": "ErPt₂ on Si(110)", "semiconductor": "Si", "semiconductor_face": "(110)", "contact": "ErPt2", "contact_structure": "relaxed from COD 1524291", "contact_space_group": "Fd-3m", "spin": "none, so any magnetic order is left out", "terminating_element": null, "segregated_element": null, "method": "Periodic cells of alternating semiconductor and contact, each with two interfaces and its own orientation of the contact, which takes the strain. The learned potential PET-MAD chose each cell's endings and arrangement. Our DFT code then relaxed all but the semiconductor's middle in r²SCAN (PAW, 480 eV). A barrier joins r²SCAN's Fermi level to the bulk's HSE06 band edges through the electrostatic potential in that middle, with spin–orbit coupling in the valence edge. It and the interface energy are means of the cell's two interfaces. The interface energy is against the bulk semiconductor and the strained contact, whose strain energy is the learned potential's, at the chemical potentials given, which are in the middle of any range that is left free, and against the pure element for any added atoms. That with no reservoir has each cell at the potentials that favour it least, of those that the two crystals allow. A relaxation has settled once its forces are under 0.12 eV/Å and the next step promises under 0.03 eV, or once they are under 0.35 eV/Å and two steps have gained under 0.03 eV.", "check_against_measurements": {"summary": "This method failed its comparison with measurements on such contacts. Against published barriers of 12 compound contacts on Si and Ge, half of them sputtered nitrides and most with one reading, it was 0.30 eV off (root mean square). The difference between two contacts was 0.36 eV off, which is worse than the 0.26 eV of predicting none, and had the right sign in only 7 of 18 pairs that differ by 0.2 eV or more. Three of the nitrides, including the worst miss, had an amorphous layer at the interface, which the calculation lacks, but it fails without them too. SiGe and interface energies are unchecked. So these values are this method's, and aren't known to be a real contact's.", "properties": {}}, "known_limit": "Where our DFT code holds a lanthanide's 4f shell in the core, it uses pslibrary's PAW files with an added f projector. That projector was set by agreement with VASP, so a repeat in VASP isn't wholly independent.", "notes": ["the 4f electrons of Er are held in the core, as for a trivalent atom", "every interface is clean and at 0 K; the search lets the outer 3 to 4 Å of each crystal mix, which for a reactive metal can take up most or all of the contact, as that may be only 11 Å thick", "the search is short and can miss the lowest arrangement, and the barriers have no image lowering or band bending", "the k-mesh is shifted to leave out the zone's centre, so states at a band's very edge aren't sampled; a negative barrier means that the Fermi level lies in the band, and its size is rough", "VASP supplied the band edges' small steps from the k-mesh to the true extrema, and the spin–orbit shift", "the learned potential was given Y in place of Er"], "caution": "Some of these results are doubtful; see the notes after them.", "electron_barrier_eV": 0.59, "hole_barrier_eV": 0.53, "hse06_band_gap_eV": 1.12, "interface_energy_J_per_m2": 0.02, "interface_energy_with_no_reservoir_J_per_m2": 0.5, "values_are": "means over the cells", "cells_without_a_result": 0, "barrier_standard_error_eV": 0.1, "barrier_standard_error_is": "from the 0.14 eV by which such a contact's cells usually scatter", "chemical_potentials_against_the_elements_eV": {"Si": 0.0, "Er": -1.82, "Pt": -0.91}, "cells": [{"contact_face": "(110)", "contact_strains_percent": [1.2, 1.2], "area_angstrom2": 41.8, "formula": "Er10Pt21Si52", "electron_barrier_eV": 0.52, "hole_barrier_eV": 0.6, "interface_energy_J_per_m2": -0.01, "rough_electron_barriers_at_the_semiconductors_upper_and_lower_faces_from_the_field_in_its_middle_eV": [0.47, 0.57], "k_mesh": [6, 4, 1], "largest_force_eV_per_angstrom": 0.101, "relaxation_settled": true, "thickest_mixed_layer_angstrom": 1.5, "contact_atoms": 31, "contact_atoms_over_3.6_angstrom_from_the_semiconductors": 16, "structure_from_the_learned_potential": {"lattice_angstrom": [[0.0, 5.44, 0.0], [-7.693, 0.0, 0.0], [-2.844, 2.423, 38.166]], "species": ["Pt", "Pt", "Er", "Pt", "Pt", "Er", "Pt", "Pt", "Si", "Si", "Er", "Si", "Si", "Pt", "Si", "Si", "Si", "Si", "Si", "Si", "Si", "Si", "Si", "Si", "Si", "Si", "Si", "Si", "Si", "Si", "Si", "Si", "Si", "Si", "Si", "Si", "Si", "Si", "Si", "Si", "Si", "Si", "Si", "Si", "Si", "Si", "Si", "Si", "Si", "Si", "Si", "Si", "Si", "Si", "Si", "Si", "Si", "Si", "Si", "Si", "Si", "Pt", "Er", "Pt", "Si", "Pt", "Pt", "Er", "Pt", "Pt", "Er", "Pt", "Pt", "Er", "Er", "Pt", "Pt", "Pt", "Pt", "Er", "Er", "Pt", "Pt"], "cartesian_positions_angstrom": [[-3.696, 0.243, -16.261], [-7.589, 2.942, -16.156], [-0.738, 0.171, -14.962], [-5.598, 4.31, -14.888], [-5.625, 1.565, -14.88], [-2.804, 2.928, -14.737], [-3.444, 0.16, -13.564], [-0.047, 2.919, -13.249], [-5.324, 2.968, -12.922], [-1.608, 1.356, -12.34], [-6.162, 0.256, -12.244], [-0.998, 4.476, -11.748], [-3.332, 4.285, -11.495], [-3.799, 1.963, -11.378], [-0.058, 0.05, -9.686], [-2.019, 1.392, -9.63], [-5.66, 1.419, -9.629], [-3.864, 5.376, -9.489], [-7.676, 4.122, -7.741], [-1.898, 2.751, -7.713], [-5.781, 2.728, -7.69], [-3.84, 4.026, -7.595], [-5.781, 1.358, -5.767], [-1.904, 1.368, -5.787], [-3.843, 0.022, -5.75], [0.002, -0.006, -5.776], [-3.846, 4.08, -3.846], [0.0, 4.08, -3.846], [-1.923, 2.72, -3.846], [-5.77, 2.72, -3.846], [-1.923, 1.36, -1.923], [-5.77, 1.36, -1.923], [0.0, 0.0, -1.923], [-3.846, 0.0, -1.923], [0.0, 4.08, 0.0], [-3.846, 4.08, 0.0], [-5.77, 2.72, 0.0], [-1.923, 2.72, 0.0], [-5.77, 1.36, 1.923], [-1.923, 1.36, 1.923], [-3.846, 0.0, 1.923], [0.0, 0.0, 1.923], [-3.846, 4.08, 3.846], [0.0, 4.08, 3.846], [-1.923, 2.72, 3.846], [-5.77, 2.72, 3.846], [-1.93, 1.344, 5.742], [-5.768, 1.356, 5.769], [0.009, -0.002, 5.78], [-3.863, -0.011, 5.788], [-1.925, 2.775, 7.592], [-7.673, 4.068, 7.706], [-5.777, 2.677, 7.721], [-3.88, 4.064, 7.731], [-1.914, 1.344, 9.386], [-3.808, 0.025, 9.639], [-5.854, 1.333, 9.674], [-0.057, 5.36, 9.677], [-1.952, 2.371, 11.448], [-6.062, 2.861, 11.516], [-2.754, 4.567, 11.608], [-0.295, 4.304, 11.793], [-5.291, 0.124, 12.591], [-3.987, 2.861, 12.748], [-0.576, 1.068, 12.766], [-2.455, -0.032, 13.841], [-6.709, 2.496, 13.826], [-1.896, 2.713, 14.971], [-4.718, 4.112, 15.26], [-4.553, 1.374, 15.24], [-7.472, 5.356, 15.388], [-2.678, 5.388, 16.575], [-6.57, 2.619, 16.549], [-3.611, 2.664, 17.87], [-5.496, 5.384, 17.963], [-0.774, 3.977, 17.915], [-0.737, 1.266, 17.956], [-6.492, 2.665, 19.231], [-2.663, 5.362, 19.295], [-7.464, 5.362, 20.591], [-1.688, 2.639, 20.533], [-4.613, 1.277, 20.604], [-4.591, 4.0, 20.608]]}, "structure_relaxed_in_r2scan": {"lattice_angstrom": [[0.0, 5.44, 0.0], [-7.693, 0.0, 0.0], [-2.807, 2.428, 38.069]], "species": ["Pt", "Pt", "Er", "Pt", "Pt", "Er", "Pt", "Pt", "Si", "Si", "Er", "Si", "Si", "Pt", "Si", "Si", "Si", "Si", "Si", "Si", "Si", "Si", "Si", "Si", "Si", "Si", "Si", "Si", "Si", "Si", "Si", "Si", "Si", "Si", "Si", "Si", "Si", "Si", "Si", "Si", "Si", "Si", "Si", "Si", "Si", "Si", "Si", "Si", "Si", "Si", "Si", "Si", "Si", "Si", "Si", "Si", "Si", "Si", "Si", "Si", "Si", "Pt", "Er", "Pt", "Si", "Pt", "Pt", "Er", "Pt", "Pt", "Er", "Pt", "Pt", "Er", "Er", "Pt", "Pt", "Pt", "Pt", "Er", "Er", "Pt", "Pt"], "cartesian_positions_angstrom": [[-3.725, 0.274, -16.247], [-7.629, 2.962, -16.111], [-0.745, 0.146, -14.975], [-5.619, 4.321, -14.906], [-5.673, 1.548, -14.892], [-2.8, 2.898, -14.759], [-3.473, 0.124, -13.572], [-0.033, 2.908, -13.248], [-5.319, 2.983, -12.958], [-1.607, 1.331, -12.421], [-6.175, 0.305, -12.257], [-0.97, 4.492, -11.769], [-3.3, 4.305, -11.494], [-3.743, 1.978, -11.428], [-0.042, 0.081, -9.704], [-2.037, 1.399, -9.614], [-5.606, 1.433, -9.651], [-3.847, 5.353, -9.449], [-7.675, 4.14, -7.756], [-1.894, 2.75, -7.706], [-5.795, 2.711, -7.696], [-3.849, 3.997, -7.578], [-5.79, 1.356, -5.768], [-1.9, 1.366, -5.786], [-3.846, 0.021, -5.753], [0.001, -0.015, -5.776], [-3.846, 4.08, -3.846], [0.0, 4.08, -3.846], [-1.923, 2.72, -3.846], [-5.77, 2.72, -3.846], [-1.923, 1.36, -1.923], [-5.77, 1.36, -1.923], [0.0, 0.0, -1.923], [-3.846, 0.0, -1.923], [0.0, 4.08, 0.0], [-3.846, 4.08, 0.0], [-5.77, 2.72, 0.0], [-1.923, 2.72, 0.0], [-5.77, 1.36, 1.923], [-1.923, 1.36, 1.923], [-3.846, 0.0, 1.923], [0.0, 0.0, 1.923], [-3.846, 4.08, 3.846], [0.0, 4.08, 3.846], [-1.923, 2.72, 3.846], [-5.77, 2.72, 3.846], [-1.933, 1.351, 5.757], [-5.776, 1.356, 5.769], [0.004, -0.007, 5.79], [-3.868, -0.006, 5.786], [-1.937, 2.782, 7.615], [-7.678, 4.075, 7.732], [-5.783, 2.673, 7.718], [-3.898, 4.072, 7.725], [-1.939, 1.349, 9.418], [-3.822, 0.007, 9.647], [-5.859, 1.349, 9.691], [-0.07, 5.379, 9.7], [-1.977, 2.356, 11.492], [-6.048, 2.875, 11.524], [-2.773, 4.54, 11.627], [-0.313, 4.344, 11.828], [-5.295, 0.119, 12.658], [-3.99, 2.851, 12.82], [-0.56, 1.096, 12.782], [-2.428, -0.029, 13.825], [-6.682, 2.498, 13.808], [-1.866, 2.757, 15.02], [-4.72, 4.146, 15.28], [-4.512, 1.393, 15.234], [-7.448, 5.379, 15.42], [-2.655, 5.408, 16.556], [-6.563, 2.616, 16.496], [-3.628, 2.66, 17.844], [-5.475, 5.373, 17.989], [-0.806, 3.919, 17.862], [-0.659, 1.211, 17.95], [-6.461, 2.707, 19.158], [-2.644, 5.377, 19.25], [-7.477, 5.365, 20.553], [-1.672, 2.639, 20.447], [-4.633, 1.259, 20.547], [-4.545, 3.979, 20.552]]}}, {"contact_face": "(100)", "contact_strains_percent": [1.2, -4.5], "area_angstrom2": 83.7, "formula": "Er18Pt45Si112", "electron_barrier_eV": 0.65, "hole_barrier_eV": 0.47, "interface_energy_J_per_m2": 0.06, "k_mesh": [4, 4, 1], "largest_force_eV_per_angstrom": 0.094, "relaxation_settled": true, "thickest_mixed_layer_angstrom": 4.7, "contact_atoms": 63, "contact_atoms_over_3.6_angstrom_from_the_semiconductors": 27, "structure_from_the_learned_potential": {"lattice_angstrom": [[-7.693, 0.0, 0.0], [-3.846, -10.879, 0.0], [0.029, -2.935, 40.237]], "species": ["Er", "Er", "Er", "Pt", "Pt", "Pt", "Pt", "Pt", "Pt", "Er", "Er", "Er", "Pt", "Pt", "Si", "Pt", "Pt", "Pt", "Pt", "Si", "Pt", "Si", "Si", "Si", "Si", "Si", "Si", "Si", "Si", "Si", "Si", "Si", "Si", "Si", "Si", "Si", "Si", "Si", "Si", "Si", "Si", "Si", "Si", "Si", "Si", "Si", "Si", "Si", "Si", "Si", "Si", "Si", "Si", "Si", "Si", "Si", "Si", "Si", "Si", "Si", "Si", "Si", "Si", "Si", "Si", "Si", "Si", "Si", "Si", "Si", "Si", "Si", "Si", "Si", "Si", "Si", "Si", "Si", "Si", "Si", "Si", "Si", "Si", "Si", "Si", "Si", "Si", "Si", "Si", "Si", "Si", "Si", "Si", "Si", "Si", "Si", "Si", "Si", "Si", "Si", "Si", "Si", "Si", "Si", "Si", "Si", "Si", "Si", "Si", "Si", "Si", "Si", "Si", "Si", "Si", "Si", "Si", "Si", "Si", "Si", "Si", "Si", "Si", "Pt", "Pt", "Pt", "Si", "Si", "Pt", "Si", "Pt", "Er", "Si", "Pt", "Pt", "Si", "Si", "Si", "Pt", "Pt", "Er", "Er", "Pt", "Pt", "Pt", "Pt", "Si", "Pt", "Er", "Er", "Er", "Pt", "Pt", "Pt", "Pt", "Pt", "Pt", "Er", "Er", "Er", "Pt", "Pt", "Pt", "Pt", "Pt", "Pt", "Er", "Er", "Er", "Pt", "Pt", "Pt", "Pt", "Pt", "Pt"], "cartesian_positions_angstrom": [[-8.77, -5.862, -16.418], [-5.033, -9.569, -16.396], [-4.87, -2.103, -16.067], [-7.789, -8.567, -15.795], [-3.978, -4.903, -15.511], [-1.893, -3.279, -15.322], [-5.968, -6.691, -15.468], [-9.888, -10.166, -15.565], [-7.632, -1.368, -15.333], [-3.284, -7.52, -14.404], [-6.986, -4.13, -14.032], [-2.348, -0.85, -13.821], [-8.043, -6.946, -13.679], [-6.061, -8.817, -13.675], [-8.437, -9.455, -13.517], [-5.295, -0.813, -13.368], [-3.776, -10.342, -13.266], [-2.176, -4.914, -13.114], [-4.27, -3.316, -13.369], [-4.642, -8.623, -11.792], [-9.765, -8.399, -11.784], [-3.518, -6.346, -11.624], [-7.714, -1.314, -11.717], [-1.968, -2.935, -11.671], [-8.646, -6.326, -11.544], [-5.823, -2.796, -11.555], [-3.929, -1.474, -11.433], [-9.588, -9.549, -9.729], [-5.575, -9.51, -9.728], [-7.592, -10.806, -9.66], [-7.61, -0.139, -9.61], [-3.877, -5.358, -9.552], [-5.856, -4.098, -9.598], [-7.83, -5.38, -9.557], [-1.993, -3.932, -9.513], [-9.622, -8.217, -7.754], [-5.74, -8.164, -7.774], [-3.838, -1.291, -7.702], [-3.824, -6.809, -7.708], [-7.71, -6.844, -7.725], [-5.753, -2.707, -7.687], [-7.67, -1.371, -7.635], [-1.934, -2.641, -7.598], [-9.621, -9.502, -5.774], [-5.771, -9.5, -5.801], [-5.753, -4.087, -5.774], [-1.918, -4.097, -5.757], [-7.68, -5.46, -5.793], [-3.839, -5.456, -5.773], [-3.854, 0.026, -5.759], [0.002, 0.023, -5.753], [-7.693, -6.8, -3.846], [-3.846, -6.8, -3.846], [-3.846, -1.36, -3.846], [-7.693, -1.36, -3.846], [-5.77, -2.72, -3.846], [-1.923, -2.72, -3.846], [-5.77, -8.159, -3.846], [-9.616, -8.159, -3.846], [-5.77, -4.08, -1.923], [-1.923, -4.08, -1.923], [-5.77, -9.519, -1.923], [-9.616, -9.519, -1.923], [-3.846, 0.0, -1.923], [0.0, 0.0, -1.923], [-3.846, -5.44, -1.923], [-7.693, -5.44, -1.923], [-3.846, -1.36, 0.0], [-7.693, -1.36, 0.0], [-3.846, -6.8, 0.0], [-7.693, -6.8, 0.0], [-5.77, -8.159, 0.0], [-9.616, -8.159, 0.0], [-1.923, -2.72, 0.0], [-5.77, -2.72, 0.0], [-5.77, -9.519, 1.923], [-9.616, -9.519, 1.923], [-1.923, -4.08, 1.923], [-5.77, -4.08, 1.923], [-3.846, -5.44, 1.923], [-7.693, -5.44, 1.923], [0.0, 0.0, 1.923], [-3.846, 0.0, 1.923], [-3.846, -6.8, 3.846], [-7.693, -6.8, 3.846], [-7.693, -1.36, 3.846], [-3.846, -1.36, 3.846], [-1.923, -2.72, 3.846], [-5.77, -2.72, 3.846], [-9.616, -8.159, 3.846], [-5.77, -8.159, 3.846], [-1.925, -4.058, 5.833], [-5.771, -4.081, 5.752], [-9.619, -9.531, 5.765], [-5.777, -9.526, 5.77], [-0.011, -0.009, 5.76], [-3.847, -0.01, 5.759], [-7.697, -5.434, 5.792], [-3.846, -5.42, 5.753], [-7.701, -1.407, 7.647], [-9.632, -8.115, 7.647], [-3.868, -6.798, 7.648], [-3.852, -1.349, 7.691], [-5.769, -2.737, 7.672], [-5.766, -8.155, 7.693], [-7.688, -6.809, 7.719], [-1.946, -2.731, 7.833], [-7.651, -0.015, 9.502], [-7.69, -10.741, 9.508], [-9.636, -9.436, 9.559], [-5.817, -4.128, 9.572], [-3.868, -5.475, 9.584], [-5.695, -9.49, 9.622], [-7.746, -5.489, 9.68], [-1.964, -4.146, 9.808], [-5.757, -2.718, 11.433], [-4.072, -1.102, 11.435], [-7.656, -1.132, 11.559], [-9.815, -8.486, 11.742], [-3.746, -6.516, 11.715], [-5.336, -8.556, 11.8], [-7.869, -5.948, 12.055], [-2.067, -2.019, 12.281], [-2.209, -4.359, 12.298], [-3.663, -9.998, 12.899], [-7.575, -8.524, 12.912], [-8.92, -10.533, 12.97], [-4.63, -4.199, 13.007], [-5.745, -6.333, 13.169], [-6.088, -10.279, 13.661], [-9.691, -6.788, 13.59], [-7.382, -3.151, 14.028], [-4.01, -7.973, 14.446], [-2.263, -1.61, 14.697], [-5.992, -0.624, 14.892], [-4.459, -2.434, 14.918], [-2.444, -4.216, 14.744], [-7.842, -6.177, 15.129], [-6.334, -7.999, 15.435], [-4.545, -10.297, 15.483], [-9.074, -8.851, 15.798], [-4.968, -5.308, 15.928], [-7.689, -4.401, 16.744], [-4.002, -0.531, 16.906], [-5.77, -2.608, 16.888], [-9.925, -5.95, 16.633], [-6.097, -9.768, 17.184], [-4.062, -8.087, 17.014], [-2.634, -3.039, 17.422], [-6.975, -0.04, 17.868], [-6.967, -6.965, 18.078], [-7.856, -2.588, 18.876], [-7.765, -9.626, 18.966], [-4.022, -6.133, 18.815], [-2.026, -0.615, 18.941], [-9.682, -7.839, 18.705], [-5.857, -4.272, 18.947], [-4.842, -8.77, 19.923], [-8.994, -5.163, 19.796], [-4.822, -1.668, 19.784], [-2.052, -2.545, 20.892], [-9.888, -9.653, 20.676], [-5.934, -6.143, 20.817], [-7.832, -0.72, 20.845], [-7.988, -7.83, 20.937], [-3.898, -4.46, 20.884], [-6.843, -10.592, 21.755], [-3.035, -6.956, 22.005], [-6.845, -3.434, 21.819], [-4.106, -2.542, 22.66], [-4.001, -9.743, 22.814], [-7.765, -5.993, 22.85], [-5.841, -0.569, 22.598], [-5.916, -7.882, 22.795], [-2.093, -4.259, 23.052]]}, "structure_relaxed_in_r2scan": {"lattice_angstrom": [[-7.693, 0.0, 0.0], [-3.846, -10.879, 0.0], [0.038, -2.88, 40.073]], "species": ["Er", "Er", "Er", "Pt", "Pt", "Pt", "Pt", "Pt", "Pt", "Er", "Er", "Er", "Pt", "Pt", "Si", "Pt", "Pt", "Pt", "Pt", "Si", "Pt", "Si", "Si", "Si", "Si", "Si", "Si", "Si", "Si", "Si", "Si", "Si", "Si", "Si", "Si", "Si", "Si", "Si", "Si", "Si", "Si", "Si", "Si", "Si", "Si", "Si", "Si", "Si", "Si", "Si", "Si", "Si", "Si", "Si", "Si", "Si", "Si", "Si", "Si", "Si", "Si", "Si", "Si", "Si", "Si", "Si", "Si", "Si", "Si", "Si", "Si", "Si", "Si", "Si", "Si", "Si", "Si", "Si", "Si", "Si", "Si", "Si", "Si", "Si", "Si", "Si", "Si", "Si", "Si", "Si", "Si", "Si", "Si", "Si", "Si", "Si", "Si", "Si", "Si", "Si", "Si", "Si", "Si", "Si", "Si", "Si", "Si", "Si", "Si", "Si", "Si", "Si", "Si", "Si", "Si", "Si", "Si", "Si", "Si", "Si", "Si", "Si", "Si", "Pt", "Pt", "Pt", "Si", "Si", "Pt", "Si", "Pt", "Er", "Si", "Pt", "Pt", "Si", "Si", "Si", "Pt", "Pt", "Er", "Er", "Pt", "Pt", "Pt", "Pt", "Si", "Pt", "Er", "Er", "Er", "Pt", "Pt", "Pt", "Pt", "Pt", "Pt", "Er", "Er", "Er", "Pt", "Pt", "Pt", "Pt", "Pt", "Pt", "Er", "Er", "Er", "Pt", "Pt", "Pt", "Pt", "Pt", "Pt"], "cartesian_positions_angstrom": [[-8.709, -5.907, -16.378], [-5.1, -9.637, -16.286], [-4.914, -2.163, -16.002], [-7.846, -8.662, -15.725], [-3.942, -4.972, -15.516], [-1.834, -3.404, -15.283], [-5.985, -6.776, -15.427], [-10.024, -10.161, -15.614], [-7.612, -1.465, -15.249], [-3.32, -7.564, -14.416], [-6.99, -4.224, -13.975], [-2.337, -0.924, -13.861], [-8.048, -6.977, -13.666], [-6.076, -8.898, -13.613], [-8.465, -9.511, -13.471], [-5.333, -0.876, -13.421], [-3.798, -10.376, -13.25], [-2.17, -4.964, -13.074], [-4.272, -3.357, -13.397], [-4.603, -8.619, -11.779], [-9.74, -8.387, -11.772], [-3.572, -6.357, -11.645], [-7.737, -1.346, -11.701], [-1.961, -2.957, -11.682], [-8.619, -6.326, -11.524], [-5.816, -2.828, -11.567], [-3.948, -1.463, -11.479], [-9.607, -9.554, -9.718], [-5.577, -9.505, -9.73], [-7.591, -10.796, -9.693], [-7.621, -0.147, -9.618], [-3.876, -5.372, -9.558], [-5.852, -4.106, -9.597], [-7.825, -5.387, -9.54], [-1.999, -3.938, -9.513], [-9.626, -8.219, -7.753], [-5.739, -8.165, -7.771], [-3.84, -1.28, -7.724], [-3.827, -6.807, -7.699], [-7.713, -6.85, -7.711], [-5.754, -2.7, -7.697], [-7.674, -1.364, -7.635], [-1.939, -2.638, -7.602], [-9.624, -9.501, -5.774], [-5.772, -9.5, -5.801], [-5.751, -4.081, -5.781], [-1.92, -4.092, -5.758], [-7.68, -5.456, -5.79], [-3.838, -5.452, -5.77], [-3.858, 0.025, -5.767], [0.002, 0.023, -5.75], [-7.693, -6.8, -3.846], [-3.846, -6.8, -3.846], [-3.846, -1.36, -3.846], [-7.693, -1.36, -3.846], [-5.77, -2.72, -3.846], [-1.923, -2.72, -3.846], [-5.77, -8.159, -3.846], [-9.616, -8.159, -3.846], [-5.77, -4.08, -1.923], [-1.923, -4.08, -1.923], [-5.77, -9.519, -1.923], [-9.616, -9.519, -1.923], [-3.846, 0.0, -1.923], [0.0, 0.0, -1.923], [-3.846, -5.44, -1.923], [-7.693, -5.44, -1.923], [-3.846, -1.36, 0.0], [-7.693, -1.36, 0.0], [-3.846, -6.8, 0.0], [-7.693, -6.8, 0.0], [-5.77, -8.159, 0.0], [-9.616, -8.159, 0.0], [-1.923, -2.72, 0.0], [-5.77, -2.72, 0.0], [-5.77, -9.519, 1.923], [-9.616, -9.519, 1.923], [-1.923, -4.08, 1.923], [-5.77, -4.08, 1.923], [-3.846, -5.44, 1.923], [-7.693, -5.44, 1.923], [0.0, 0.0, 1.923], [-3.846, 0.0, 1.923], [-3.846, -6.8, 3.846], [-7.693, -6.8, 3.846], [-7.693, -1.36, 3.846], [-3.846, -1.36, 3.846], [-1.923, -2.72, 3.846], [-5.77, -2.72, 3.846], [-9.616, -8.159, 3.846], [-5.77, -8.159, 3.846], [-1.925, -4.058, 5.84], [-5.77, -4.078, 5.757], [-9.621, -9.533, 5.76], [-5.776, -9.525, 5.774], [-0.013, -0.011, 5.76], [-3.845, -0.01, 5.761], [-7.695, -5.436, 5.799], [-3.845, -5.422, 5.764], [-7.712, -1.406, 7.651], [-9.624, -8.109, 7.632], [-3.866, -6.793, 7.666], [-3.836, -1.353, 7.688], [-5.765, -2.724, 7.674], [-5.755, -8.164, 7.701], [-7.675, -6.813, 7.73], [-1.946, -2.747, 7.856], [-7.664, -0.003, 9.5], [-7.674, -10.746, 9.502], [-9.629, -9.447, 9.523], [-5.821, -4.131, 9.558], [-3.867, -5.483, 9.614], [-5.7, -9.461, 9.658], [-7.75, -5.483, 9.69], [-1.973, -4.139, 9.846], [-5.743, -2.745, 11.423], [-4.072, -1.133, 11.412], [-7.632, -1.124, 11.561], [-9.68, -8.644, 11.732], [-3.796, -6.491, 11.766], [-5.25, -8.534, 11.835], [-7.83, -5.77, 12.071], [-2.058, -1.909, 12.383], [-2.169, -4.243, 12.403], [-3.574, -10.032, 12.896], [-7.45, -8.71, 13.019], [-8.861, -10.609, 13.008], [-4.616, -4.177, 13.041], [-5.775, -6.335, 13.222], [-5.917, -10.387, 13.614], [-9.59, -6.911, 13.298], [-7.343, -3.119, 13.986], [-3.914, -7.785, 14.604], [-2.2, -1.604, 14.813], [-6.018, -0.67, 14.897], [-4.421, -2.436, 15.02], [-2.386, -4.13, 14.858], [-7.796, -6.268, 14.964], [-6.3, -8.008, 15.501], [-4.449, -10.178, 15.447], [-9.002, -8.963, 15.753], [-5.082, -5.249, 15.905], [-7.967, -4.424, 16.524], [-4.096, -0.662, 16.962], [-5.948, -2.683, 16.83], [-10.096, -6.24, 16.127], [-6.12, -9.883, 17.138], [-4.166, -8.212, 17.229], [-2.843, -3.26, 17.61], [-7.042, -0.086, 17.829], [-6.945, -6.939, 18.025], [-8.014, -2.657, 18.74], [-7.796, -9.615, 18.909], [-3.942, -5.961, 18.549], [-2.123, -0.676, 18.928], [-9.613, -7.659, 18.618], [-5.968, -4.251, 18.933], [-4.878, -8.777, 19.883], [-8.846, -5.138, 19.903], [-4.871, -1.61, 19.764], [-1.927, -2.459, 21.017], [-9.942, -9.426, 20.6], [-5.718, -6.147, 20.741], [-7.695, -0.688, 20.619], [-7.893, -7.764, 20.812], [-3.752, -4.356, 20.617], [-6.797, -10.604, 21.688], [-3.036, -6.92, 21.957], [-6.817, -3.363, 21.79], [-4.155, -2.611, 22.568], [-4.013, -9.849, 22.732], [-7.676, -5.933, 22.708], [-5.703, -0.477, 22.372], [-5.886, -7.941, 22.66], [-2.12, -4.282, 23.032]]}}], "notes_on_the_results": {"notes": ["in all of its cells the two crystals have mixed, so the interface isn't abrupt: the barrier there is that of the mixed layer found, and not of the contact's own crystal and face, and the interface energy includes the heat of that reaction, as far as this thin cell and short search let it go", "the search could add or remove atoms at the chemical potentials given, as if from a reservoir, and the interface energy includes what that gained; had the two crystals been their only source, with pure elements left over, the same cells would give 0.50 J/m², or less if those elements reacted in turn"]}, "run_times": ["structure search with the learned potential PET-MAD, 3 runs (83 to 175 atoms): 483 to 761 s each on 16 vCPUs (AMD EPYC).", "r²SCAN relaxation in our DFT code, 2 runs (83 to 175 atoms): 61 to 342 s each on 16 vCPUs (AMD EPYC).", "r²SCAN single point in our DFT code (83 atoms): 287 s on 16 vCPUs (AMD EPYC).", "r²SCAN single point in our DFT code (175 atoms): 337 s on 16 vCPUs (AMD EPYC)."]}